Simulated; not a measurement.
{"material": "amorphous La₀.₅Sc₀.₅O₁.₂₉N₀.₁₄ on GaN", "family": "amorphous insulators on GaN and silicon carbide", "design": {"channel": "GaN", "host": "Sc", "guest": "La", "share": 0.5, "nitrogen": 0.1}, "what": "one periodic stack of amorphous La₀.₅Sc₀.₅O₁.₂₉N₀.₁₄ and GaN(0001), with two interfaces", "formula": "Ga120La21Sc21H18N126O63", "method": "Quenched from the melt with the learned potential PET-MAD, and partly relaxed in r²SCAN with the channel's inner planes held. The barriers use this stack's line-up, HSE06 edges for the channel, and dielectric-dependent PBE0 edges for the vibrating glass. The channel is two mirrored halves, whose backs are capped with hydrogen and face each other across a gap.", "check_against_measurements": {"summary": "Barriers for holes were compared with 18 photoemission values from three groups, mostly of simple oxides on GaN. A change of insulator within one group's values was 0.63 eV off, against 1.03 eV for predicting no change, but among the metal oxides alone it was hardly better than predicting no change. Barriers for electrons failed the same check (1.6 eV off, no better than no change), and oxynitrides, the interface's own dipole and the other properties are unchecked.", "properties": {"barrier for holes": {"bar": "missed, with an error in a change of 0.63 eV, where 0.5 was allowed and predicting no change gives 1.03", "least_change_taken_as_resolved": "0.65 eV"}}, "failed": {"barrier for electrons": "an error in a change of 1.63 eV, against a bar of 0.50 and 1.60 for predicting no change"}}, "known_limit": "Against 12 measured cases on GaN and SiC, ten of this method's conduction edges were within about 0.8 eV, as often high as low. MgO's was about 3 eV too low, and that of an oxide of Al and Ti 1.5 eV too high. So a change in the barrier for electrons between insulators was no better than predicting none.", "caveats": ["By our own rule, a cell is partly crystallised if its cations' strongest Bragg peak is over half a perfect crystal's. Glassy ones have 0.15 to 0.4 of it, and some lie between.", "The hybrid's gaps of these glasses can miss those of real films by about 2 eV either way. Silica's is 9.9 eV against a measured 8.9 (Afanas'ev and Stesmans, 2000), and MgO's barriers on GaN are 2.3 eV for holes and 0.1 for electrons, against a measured 1.2 and 2.8 (Supardan and colleagues, 2019)."], "against_photoemission": "This very pair wasn't compared. In the check's La₂O₃ on GaN, the barrier for holes is 0.97 eV below one group's measured value. Nitrogen moves the valence edge, and this design may miss by another amount.", "quench_ps": 13.8, "partly_crystallised": false, "strongest_bragg_peak_of_the_cations": 0.256, "barriers_ev": {"electrons": 2.216, "holes": -0.934}, "r2scan_gap_at_one_k_point_ev": 0.86, "largest_force_left_ev_angstrom": 0.377, "structure_from_learned_potential": {"lattice_angstrom": [[9.567, 5.524, 0.0], [-9.567, 5.524, 0.0], [0.0, 0.0, 48.077]], "sites_fractional": [["Ga", 0.003, 0.4948, 0.5863], ["Ga", 0.1671, 0.8318, 0.5834], ["Ga", 0.0033, 0.995, 0.5858], ["Ga", 0.1721, 0.3309, 0.577], ["Ga", 0.3365, 0.6708, 0.5804], ["Ga", 0.3672, 0.1785, 0.5874], ["Ga", 0.5063, 0.5071, 0.5824], ["Ga", 0.6732, 0.838, 0.5833], ["Ga", 0.5009, 0.9975, 0.5738], ["Ga", 0.6513, 0.3213, 0.5848], ["Ga", 0.8331, 0.6618, 0.5858], ["Ga", 0.8393, 0.1635, 0.5846], ["N", 0.1636, 0.6629, 0.57], ["N", 0.3336, 0.0005, 0.5699], ["N", 0.1801, 0.1646, 0.5743], ["N", 0.3349, 0.5017, 0.5694], ["N", 0.5062, 0.8335, 0.5674], ["N", 0.5039, 0.3437, 0.5675], ["N", 0.6749, 0.673, 0.5701], ["N", 0.8424, 0.0024, 0.5702], ["N", 0.6727, 0.1654, 0.5699], ["N", 0.8306, 0.4894, 0.5733], ["N", 0.9996, 0.8289, 0.5706], ["N", 0.0032, 0.3305, 0.5705], ["Ga", 0.165, 0.6658, 0.5296], ["Ga", 0.3305, 0.0001, 0.5287], ["Ga", 0.1683, 0.1637, 0.5302], ["Ga", 0.3353, 0.5011, 0.5284], ["Ga", 0.5014, 0.8318, 0.5274], ["Ga", 0.5002, 0.3344, 0.5286], ["Ga", 0.6687, 0.6676, 0.5297], ["Ga", 0.8345, 0.0002, 0.5299], ["Ga", 0.6702, 0.1696, 0.5287], ["Ga", 0.8327, 0.4989, 0.5311], ["Ga", 0.9986, 0.832, 0.5301], ["Ga", 0.9989, 0.3336, 0.5292], ["N", 0.0, 0.5, 0.5163], ["N", 0.1667, 0.8333, 0.5163], ["N", 0.0, 0.0, 0.5163], ["N", 0.1667, 0.3333, 0.5163], ["N", 0.3333, 0.6667, 0.5163], ["N", 0.3333, 0.1667, 0.5163], ["N", 0.5, 0.5, 0.5163], ["N", 0.6667, 0.8333, 0.5163], ["N", 0.5, 0.0, 0.5163], ["N", 0.6667, 0.3333, 0.5163], ["N", 0.8333, 0.6667, 0.5163], ["N", 0.8333, 0.1667, 0.5163], ["Ga", 0.0, 0.5, 0.4756], ["Ga", 0.1667, 0.8333, 0.4756], ["Ga", 0.0, 0.0, 0.4756], ["Ga", 0.1667, 0.3333, 0.4756], ["Ga", 0.3333, 0.6667, 0.4756], ["Ga", 0.3333, 0.1667, 0.4756], ["Ga", 0.5, 0.5, 0.4756], ["Ga", 0.6667, 0.8333, 0.4756], ["Ga", 0.5, 0.0, 0.4756], ["Ga", 0.6667, 0.3333, 0.4756], ["Ga", 0.8333, 0.6667, 0.4756], ["Ga", 0.8333, 0.1667, 0.4756], ["N", 0.1667, 0.6667, 0.4622], ["N", 0.3333, 1.0, 0.4622], ["N", 0.1667, 0.1667, 0.4622], ["N", 0.3333, 0.5, 0.4622], ["N", 0.5, 0.8333, 0.4622], ["N", 0.5, 0.3333, 0.4622], ["N", 0.6667, 0.6667, 0.4622], ["N", 0.8333, 1.0, 0.4622], ["N", 0.6667, 0.1667, 0.4622], ["N", 0.8333, 0.5, 0.4622], ["N", 0.0, 0.8333, 0.4622], ["N", 1.0, 0.3333, 0.4622], ["Ga", 0.1667, 0.6667, 0.4215], ["Ga", 0.3333, 1.0, 0.4215], ["Ga", 0.1667, 0.1667, 0.4215], ["Ga", 0.3333, 0.5, 0.4215], ["Ga", 0.5, 0.8333, 0.4215], ["Ga", 0.5, 0.3333, 0.4215], ["Ga", 0.6667, 0.6667, 0.4215], ["Ga", 0.8333, 1.0, 0.4215], ["Ga", 0.6667, 0.1667, 0.4215], ["Ga", 0.8333, 0.5, 0.4215], ["Ga", 0.0, 0.8333, 0.4215], ["Ga", 1.0, 0.3333, 0.4215], ["N", 0.0, 0.5, 0.4082], ["N", 0.1667, 0.8333, 0.4082], ["N", 0.0, 0.0, 0.4082], ["N", 0.1667, 0.3333, 0.4082], ["N", 0.3333, 0.6667, 0.4082], ["N", 0.3333, 0.1667, 0.4082], ["N", 0.5, 0.5, 0.4082], ["N", 0.6667, 0.8333, 0.4082], ["N", 0.5, 0.0, 0.4082], ["N", 0.6667, 0.3333, 0.4082], ["N", 0.8333, 0.6667, 0.4082], ["N", 0.8333, 0.1667, 0.4082], ["Ga", 0.0, 0.5, 0.3675], ["Ga", 0.1667, 0.8333, 0.3675], ["Ga", 0.0, 0.0, 0.3675], ["Ga", 0.1667, 0.3333, 0.3675], ["Ga", 0.3333, 0.6667, 0.3675], ["Ga", 0.3333, 0.1667, 0.3675], ["Ga", 0.5, 0.5, 0.3675], ["Ga", 0.6667, 0.8333, 0.3675], ["Ga", 0.5, 0.0, 0.3675], ["Ga", 0.6667, 0.3333, 0.3675], ["Ga", 0.8333, 0.6667, 0.3675], ["Ga", 0.8333, 0.1667, 0.3675], ["N", 0.1667, 0.6667, 0.3542], ["N", 0.3333, 1.0, 0.3542], ["N", 0.1667, 0.1667, 0.3542], ["N", 0.3333, 0.5, 0.3542], ["N", 0.5, 0.8333, 0.3542], ["N", 0.5, 0.3333, 0.3542], ["N", 0.6667, 0.6667, 0.3542], ["N", 0.8333, 1.0, 0.3542], ["N", 0.6667, 0.1667, 0.3542], ["N", 0.8333, 0.5, 0.3542], ["N", 0.0, 0.8333, 0.3542], ["N", 1.0, 0.3333, 0.3542], ["H", 0.3333, 1.0, 0.333], ["H", 0.1667, 0.1667, 0.333], ["H", 0.3333, 0.5, 0.333], ["H", 0.5, 0.8333, 0.333], ["H", 0.6667, 0.6667, 0.333], ["H", 0.6667, 0.1667, 0.333], ["H", 0.8333, 0.5, 0.333], ["H", 0.0, 0.8333, 0.333], ["H", 1.0, 0.3333, 0.333], ["Ga", 0.0009, 0.5031, 0.0083], ["Ga", 0.1703, 0.8359, 0.9993], ["Ga", 0.0048, 0.0007, 0.9981], ["Ga", 0.171, 0.3375, 0.9983], ["Ga", 0.3294, 0.6605, 0.0016], ["Ga", 0.3396, 0.1671, 0.0009], ["Ga", 0.4985, 0.4975, 0.998], ["Ga", 0.6656, 0.8275, 0.009], ["Ga", 0.5041, 0.0007, 0.0014], ["Ga", 0.6692, 0.338, 0.9991], ["Ga", 0.8354, 0.6713, 0.996], ["Ga", 0.8358, 0.1742, 0.9998], ["N", 0.1681, 0.6693, 0.0146], ["N", 0.3369, 0.9994, 0.0139], ["N", 0.1693, 0.1688, 0.012], ["N", 0.3335, 0.4982, 0.014], ["N", 0.4982, 0.8305, 0.0139], ["N", 0.5032, 0.3346, 0.0136], ["N", 0.6671, 0.6621, 0.0141], ["N", 0.8342, 0.0012, 0.0119], ["N", 0.6689, 0.1704, 0.0133], ["N", 0.8337, 0.5034, 0.0131], ["N", 0.0026, 0.8353, 0.0123], ["N", 0.0045, 0.336, 0.0135], ["Ga", 0.1684, 0.6691, 0.0554], ["Ga", 0.3333, 0.0001, 0.0543], ["Ga", 0.1674, 0.1671, 0.0534], ["Ga", 0.3337, 0.4989, 0.0541], ["Ga", 0.498, 0.8332, 0.0554], ["Ga", 0.5003, 0.3335, 0.0539], ["Ga", 0.6665, 0.6628, 0.0548], ["Ga", 0.8362, 0.0022, 0.0545], ["Ga", 0.6669, 0.168, 0.054], ["Ga", 0.8309, 0.5005, 0.0545], ["Ga", 1.0, 0.8332, 0.0531], ["Ga", 0.0015, 0.3323, 0.0549], ["N", 0.0, 0.5, 0.0673], ["N", 0.1667, 0.8333, 0.0673], ["N", 0.0, 0.0, 0.0673], ["N", 0.1667, 0.3333, 0.0673], ["N", 0.3333, 0.6667, 0.0673], ["N", 0.3333, 0.1667, 0.0673], ["N", 0.5, 0.5, 0.0673], ["N", 0.6667, 0.8333, 0.0673], ["N", 0.5, 0.0, 0.0673], ["N", 0.6667, 0.3333, 0.0673], ["N", 0.8333, 0.6667, 0.0673], ["N", 0.8333, 0.1667, 0.0673], ["Ga", 0.0, 0.5, 0.108], ["Ga", 0.1667, 0.8333, 0.108], ["Ga", 0.0, 0.0, 0.108], ["Ga", 0.1667, 0.3333, 0.108], ["Ga", 0.3333, 0.6667, 0.108], ["Ga", 0.3333, 0.1667, 0.108], ["Ga", 0.5, 0.5, 0.108], ["Ga", 0.6667, 0.8333, 0.108], ["Ga", 0.5, 0.0, 0.108], ["Ga", 0.6667, 0.3333, 0.108], ["Ga", 0.8333, 0.6667, 0.108], ["Ga", 0.8333, 0.1667, 0.108], ["N", 0.1667, 0.6667, 0.1214], ["N", 0.3333, 1.0, 0.1214], ["N", 0.1667, 0.1667, 0.1214], ["N", 0.3333, 0.5, 0.1214], ["N", 0.5, 0.8333, 0.1214], ["N", 0.5, 0.3333, 0.1214], ["N", 0.6667, 0.6667, 0.1214], ["N", 0.8333, 1.0, 0.1214], ["N", 0.6667, 0.1667, 0.1214], ["N", 0.8333, 0.5, 0.1214], ["N", 0.0, 0.8333, 0.1214], ["N", 1.0, 0.3333, 0.1214], ["Ga", 0.1667, 0.6667, 0.1621], ["Ga", 0.3333, 1.0, 0.1621], ["Ga", 0.1667, 0.1667, 0.1621], ["Ga", 0.3333, 0.5, 0.1621], ["Ga", 0.5, 0.8333, 0.1621], ["Ga", 0.5, 0.3333, 0.1621], ["Ga", 0.6667, 0.6667, 0.1621], ["Ga", 0.8333, 1.0, 0.1621], ["Ga", 0.6667, 0.1667, 0.1621], ["Ga", 0.8333, 0.5, 0.1621], ["Ga", 0.0, 0.8333, 0.1621], ["Ga", 1.0, 0.3333, 0.1621], ["N", 0.0, 0.5, 0.1754], ["N", 0.1667, 0.8333, 0.1754], ["N", 0.0, 0.0, 0.1754], ["N", 0.1667, 0.3333, 0.1754], ["N", 0.3333, 0.6667, 0.1754], ["N", 0.3333, 0.1667, 0.1754], ["N", 0.5, 0.5, 0.1754], ["N", 0.6667, 0.8333, 0.1754], ["N", 0.5, 0.0, 0.1754], ["N", 0.6667, 0.3333, 0.1754], ["N", 0.8333, 0.6667, 0.1754], ["N", 0.8333, 0.1667, 0.1754], ["Ga", 0.0, 0.5, 0.2161], ["Ga", 0.1667, 0.8333, 0.2161], ["Ga", 0.0, 0.0, 0.2161], ["Ga", 0.1667, 0.3333, 0.2161], ["Ga", 0.3333, 0.6667, 0.2161], ["Ga", 0.3333, 0.1667, 0.2161], ["Ga", 0.5, 0.5, 0.2161], ["Ga", 0.6667, 0.8333, 0.2161], ["Ga", 0.5, 0.0, 0.2161], ["Ga", 0.6667, 0.3333, 0.2161], ["Ga", 0.8333, 0.6667, 0.2161], ["Ga", 0.8333, 0.1667, 0.2161], ["N", 0.1667, 0.6667, 0.2294], ["N", 0.3333, 1.0, 0.2294], ["N", 0.1667, 0.1667, 0.2294], ["N", 0.3333, 0.5, 0.2294], ["N", 0.5, 0.8333, 0.2294], ["N", 0.5, 0.3333, 0.2294], ["N", 0.6667, 0.6667, 0.2294], ["N", 0.8333, 1.0, 0.2294], ["N", 0.6667, 0.1667, 0.2294], ["N", 0.8333, 0.5, 0.2294], ["N", 0.0, 0.8333, 0.2294], ["N", 1.0, 0.3333, 0.2294], ["H", 0.3333, 1.0, 0.2506], ["H", 0.1667, 0.1667, 0.2506], ["H", 0.3333, 0.5, 0.2506], ["H", 0.5, 0.8333, 0.2506], ["H", 0.6667, 0.6667, 0.2506], ["H", 0.6667, 0.1667, 0.2506], ["H", 0.8333, 0.5, 0.2506], ["H", 0.0, 0.8333, 0.2506], ["H", 1.0, 0.3333, 0.2506], ["La", 0.205, 0.6336, 0.8792], ["O", 0.5136, 0.5306, 0.6195], ["O", 0.8483, 0.1885, 0.9622], ["O", 0.5085, 0.4804, 0.8308], ["O", 0.6801, 0.1166, 0.8197], ["La", 0.047, 0.0758, 0.7069], ["La", 0.3687, 0.3793, 0.8715], ["N", 0.825, 0.673, 0.958], ["O", 0.9027, 0.1132, 0.7362], ["O", 0.0372, 0.6423, 0.7355], ["O", 0.8471, 0.1233, 0.907], ["O", 0.7287, 0.9237, 0.7909], ["Sc", 0.1956, 0.1806, 0.9448], ["O", 0.1951, 0.8299, 0.962], ["O", 0.3069, 0.7467, 0.7244], ["Sc", 0.8527, 0.0903, 0.8152], ["Sc", 0.6778, 0.6997, 0.6985], ["O", 0.4801, 0.6293, 0.7197], ["O", 0.061, 0.8698, 0.8806], ["O", 0.5072, 0.5424, 0.6709], ["O", 0.3929, 0.055, 0.7934], ["O", 0.5188, 0.0145, 0.6827], ["Sc", 0.3588, 0.8232, 0.9426], ["Sc", 0.3337, 0.4983, 0.6913], ["O", 0.059, 0.4266, 0.69], ["La", 0.593, 0.0805, 0.6396], ["O", 0.0227, 0.2411, 0.7968], ["Sc", 0.4716, 0.825, 0.6979], ["O", 0.9227, 0.2165, 0.8511], ["O", 0.8129, 0.3355, 0.7376], ["O", 0.9803, 0.9649, 0.6235], ["La", 0.7731, 0.9675, 0.943], ["Sc", 0.0407, 0.3869, 0.8278], ["La", 0.3739, 0.3141, 0.745], ["O", 0.2724, 0.4639, 0.7612], ["La", 0.8061, 0.5191, 0.8707], ["O", 0.2599, 0.8167, 0.909], ["Sc", 0.6358, 0.7327, 0.8936], ["O", 0.172, 0.3423, 0.9592], ["O", 0.9075, 0.871, 0.6749], ["La", 0.9755, 0.0249, 0.876], ["O", 0.7229, 0.5442, 0.6957], ["La", 0.1612, 0.0676, 0.804], ["O", 0.8153, 0.5935, 0.8231], ["O", 0.2468, 0.2948, 0.7032], ["La", 0.7048, 0.7284, 0.8182], ["O", 0.2425, 0.4646, 0.8388], ["O", 0.4985, 0.6662, 0.7909], ["La", 0.021, 0.3634, 0.7561], ["La", 0.733, 0.1569, 0.709], ["La", 0.3026, 0.013, 0.8784], ["N", 0.5178, 0.2246, 0.6162], ["La", 0.5551, 0.2887, 0.8083], ["O", 0.3382, 0.2907, 0.7917], ["Sc", 0.518, 0.162, 0.9446], ["O", 0.9839, 0.467, 0.7933], ["N", 0.3258, 0.6613, 0.6707], ["O", 0.5178, 0.9947, 0.9624], ["O", 0.8307, 0.6442, 0.6247], ["La", 0.0159, 0.7653, 0.9268], ["O", 0.7891, 0.7791, 0.7341], ["La", 0.64, 0.4532, 0.6501], ["Sc", 0.001, 0.6381, 0.8102], ["Sc", 0.3927, 0.6696, 0.7556], ["O", 0.0112, 0.021, 0.9593], ["Sc", 0.9931, 0.8002, 0.6455], ["O", 0.7486, 0.2879, 0.6629], ["Sc", 0.9401, 0.3214, 0.6552], ["O", 0.3457, 0.1534, 0.9619], ["O", 0.638, 0.8314, 0.6736], ["O", 0.8339, 0.1601, 0.623], ["Sc", 0.1295, 0.6264, 0.7008], ["O", 0.304, 0.7504, 0.7809], ["N", 0.6063, 0.5337, 0.8974], ["O", 0.4271, 0.9252, 0.8553], ["O", 0.2041, 0.17, 0.9048], ["N", 0.9803, 0.5353, 0.9058], ["Sc", 0.6565, 0.5105, 0.9403], ["O", 0.6664, 0.3411, 0.96], ["Sc", 0.828, 0.9647, 0.6489], ["O", 0.0786, 0.7107, 0.67], ["Sc", 0.7558, 0.9232, 0.751], ["O", 0.1904, 0.0754, 0.7449], ["La", 0.6713, 0.117, 0.8694], ["O", 0.5163, 0.1289, 0.9059], ["O", 0.2748, 0.1628, 0.847], ["Sc", 0.3748, 0.5498, 0.9384], ["O", 0.1646, 0.8262, 0.6214], ["O", 0.2439, 0.4717, 0.9041], ["O", 0.9424, 0.9772, 0.8285], ["O", 0.0378, 0.5628, 0.8455], ["O", 0.8976, 0.1327, 0.675], ["La", 0.4807, 0.9072, 0.8098], ["La", 0.8006, 0.5413, 0.7401], ["O", 0.8246, 0.8565, 0.909], ["Sc", 0.3609, 0.4737, 0.8051], ["O", 0.5106, 0.7594, 0.9226], ["La", 0.9911, 0.3483, 0.9267], ["O", 0.5991, 0.9266, 0.733], ["O", 0.039, 0.4827, 0.6241], ["O", 0.3055, 0.6472, 0.9636], ["O", 0.6596, 0.8609, 0.6207], ["N", 0.4868, 0.4886, 0.9598], ["O", 0.655, 0.3057, 0.8559], ["La", 0.2221, 0.8661, 0.7549], ["O", 0.6691, 0.8288, 0.8569], ["Sc", 0.4985, 0.6842, 0.6423], ["Sc", 0.1947, 0.6723, 0.6404], ["O", 0.5958, 0.3938, 0.7647], ["O", 0.0758, 0.8245, 0.7925], ["O", 0.3632, 0.7119, 0.6169]]}, "structure_after_r2scan": {"lattice_angstrom": [[9.567, 5.524, 0.0], [-9.567, 5.524, 0.0], [0.0, 0.0, 48.077]], "sites_fractional": [["Ga", 0.0001, 0.4929, 0.5863], ["Ga", 0.1645, 0.8309, 0.5838], ["Ga", 0.9983, 0.9928, 0.586], ["Ga", 0.1702, 0.3311, 0.5775], ["Ga", 0.3334, 0.6693, 0.5807], ["Ga", 0.3641, 0.1774, 0.5874], ["Ga", 0.5042, 0.5064, 0.5827], ["Ga", 0.6698, 0.8368, 0.5845], ["Ga", 0.4989, 0.9977, 0.5744], ["Ga", 0.6484, 0.32, 0.585], ["Ga", 0.8301, 0.6607, 0.5865], ["Ga", 0.8368, 0.1633, 0.5847], ["N", 0.1611, 0.6621, 0.57], ["N", 0.3313, 0.9993, 0.5699], ["N", 0.1763, 0.1635, 0.5741], ["N", 0.3332, 0.501, 0.5693], ["N", 0.5038, 0.8333, 0.568], ["N", 0.5017, 0.3431, 0.5676], ["N", 0.6728, 0.673, 0.5703], ["N", 0.838, 0.0008, 0.5703], ["N", 0.6704, 0.1651, 0.5697], ["N", 0.8284, 0.4891, 0.5732], ["N", 0.997, 0.8276, 0.5707], ["N", 0.0014, 0.3296, 0.5702], ["Ga", 0.1646, 0.6658, 0.5299], ["Ga", 0.3302, 0.9999, 0.529], ["Ga", 0.168, 0.1636, 0.5307], ["Ga", 0.335, 0.5008, 0.5287], ["Ga", 0.5015, 0.8319, 0.528], ["Ga", 0.5001, 0.3346, 0.5288], ["Ga", 0.6688, 0.668, 0.5302], ["Ga", 0.8338, 0.9998, 0.5303], ["Ga", 0.6698, 0.1694, 0.5289], ["Ga", 0.8324, 0.4989, 0.5315], ["Ga", 0.9982, 0.8316, 0.5305], ["Ga", 0.9987, 0.3335, 0.5294], ["N", 0.0, 0.5, 0.5163], ["N", 0.1667, 0.8333, 0.5163], ["N", 0.0, 0.0, 0.5163], ["N", 0.1667, 0.3333, 0.5163], ["N", 0.3333, 0.6667, 0.5163], ["N", 0.3333, 0.1667, 0.5163], ["N", 0.5, 0.5, 0.5163], ["N", 0.6667, 0.8333, 0.5163], ["N", 0.5, 0.0, 0.5163], ["N", 0.6667, 0.3333, 0.5163], ["N", 0.8333, 0.6667, 0.5163], ["N", 0.8333, 0.1667, 0.5163], ["Ga", 0.0, 0.5, 0.4756], ["Ga", 0.1667, 0.8333, 0.4756], ["Ga", 0.0, 0.0, 0.4756], ["Ga", 0.1667, 0.3333, 0.4756], ["Ga", 0.3333, 0.6667, 0.4756], ["Ga", 0.3333, 0.1667, 0.4756], ["Ga", 0.5, 0.5, 0.4756], ["Ga", 0.6667, 0.8333, 0.4756], ["Ga", 0.5, 0.0, 0.4756], ["Ga", 0.6667, 0.3333, 0.4756], ["Ga", 0.8333, 0.6667, 0.4756], ["Ga", 0.8333, 0.1667, 0.4756], ["N", 0.1667, 0.6667, 0.4622], ["N", 0.3333, 1.0, 0.4622], ["N", 0.1667, 0.1667, 0.4622], ["N", 0.3333, 0.5, 0.4622], ["N", 0.5, 0.8333, 0.4622], ["N", 0.5, 0.3333, 0.4622], ["N", 0.6667, 0.6667, 0.4622], ["N", 0.8333, 1.0, 0.4622], ["N", 0.6667, 0.1667, 0.4622], ["N", 0.8333, 0.5, 0.4622], ["N", 0.0, 0.8333, 0.4622], ["N", 1.0, 0.3333, 0.4622], ["Ga", 0.1667, 0.6667, 0.4215], ["Ga", 0.3333, 1.0, 0.4215], ["Ga", 0.1667, 0.1667, 0.4215], ["Ga", 0.3333, 0.5, 0.4215], ["Ga", 0.5, 0.8333, 0.4215], ["Ga", 0.5, 0.3333, 0.4215], ["Ga", 0.6667, 0.6667, 0.4215], ["Ga", 0.8333, 1.0, 0.4215], ["Ga", 0.6667, 0.1667, 0.4215], ["Ga", 0.8333, 0.5, 0.4215], ["Ga", 0.0, 0.8333, 0.4215], ["Ga", 1.0, 0.3333, 0.4215], ["N", 0.0, 0.5, 0.4082], ["N", 0.1667, 0.8333, 0.4082], ["N", 0.0, 0.0, 0.4082], ["N", 0.1667, 0.3333, 0.4082], ["N", 0.3333, 0.6667, 0.4082], ["N", 0.3333, 0.1667, 0.4082], ["N", 0.5, 0.5, 0.4082], ["N", 0.6667, 0.8333, 0.4082], ["N", 0.5, 0.0, 0.4082], ["N", 0.6667, 0.3333, 0.4082], ["N", 0.8333, 0.6667, 0.4082], ["N", 0.8333, 0.1667, 0.4082], ["Ga", 0.0, 0.5, 0.3675], ["Ga", 0.1667, 0.8333, 0.3675], ["Ga", 0.0, 0.0, 0.3675], ["Ga", 0.1667, 0.3333, 0.3675], ["Ga", 0.3333, 0.6667, 0.3675], ["Ga", 0.3333, 0.1667, 0.3675], ["Ga", 0.5, 0.5, 0.3675], ["Ga", 0.6667, 0.8333, 0.3675], ["Ga", 0.5, 0.0, 0.3675], ["Ga", 0.6667, 0.3333, 0.3675], ["Ga", 0.8333, 0.6667, 0.3675], ["Ga", 0.8333, 0.1667, 0.3675], ["N", 0.1667, 0.6667, 0.3542], ["N", 0.3333, 1.0, 0.3542], ["N", 0.1667, 0.1667, 0.3542], ["N", 0.3333, 0.5, 0.3542], ["N", 0.5, 0.8333, 0.3542], ["N", 0.5, 0.3333, 0.3542], ["N", 0.6667, 0.6667, 0.3542], ["N", 0.8333, 1.0, 0.3542], ["N", 0.6667, 0.1667, 0.3542], ["N", 0.8333, 0.5, 0.3542], ["N", 0.0, 0.8333, 0.3542], ["N", 1.0, 0.3333, 0.3542], ["H", 0.3333, 1.0, 0.333], ["H", 0.1667, 0.1667, 0.333], ["H", 0.3333, 0.5, 0.333], ["H", 0.5, 0.8333, 0.333], ["H", 0.6667, 0.6667, 0.333], ["H", 0.6667, 0.1667, 0.333], ["H", 0.8333, 0.5, 0.333], ["H", 0.0, 0.8333, 0.333], ["H", 1.0, 0.3333, 0.333], ["Ga", 0.0013, 0.5054, 0.0068], ["Ga", 0.1721, 0.8394, 0.9971], ["Ga", 0.0038, 0.003, 0.9976], ["Ga", 0.1721, 0.3419, 0.9978], ["Ga", 0.3317, 0.6657, 0.0002], ["Ga", 0.3387, 0.1696, 0.0009], ["Ga", 0.4999, 0.5009, 0.9975], ["Ga", 0.6666, 0.8291, 0.0084], ["Ga", 0.5046, 0.0016, 0.002], ["Ga", 0.6682, 0.3393, 0.9992], ["Ga", 0.8359, 0.6747, 0.9959], ["Ga", 0.8363, 0.1778, 0.9993], ["N", 0.1686, 0.6723, 0.0137], ["N", 0.3368, 0.0014, 0.0138], ["N", 0.1691, 0.172, 0.0121], ["N", 0.3344, 0.5027, 0.0136], ["N", 0.4996, 0.8322, 0.0143], ["N", 0.5026, 0.3369, 0.0138], ["N", 0.6676, 0.6643, 0.0144], ["N", 0.8343, 0.0038, 0.0121], ["N", 0.6697, 0.1728, 0.0137], ["N", 0.834, 0.5047, 0.0131], ["N", 0.0053, 0.839, 0.012], ["N", 0.0056, 0.3389, 0.0136], ["Ga", 0.1684, 0.6696, 0.0544], ["Ga", 0.3327, 1.0, 0.0538], ["Ga", 0.1673, 0.1677, 0.053], ["Ga", 0.3338, 0.4996, 0.0534], ["Ga", 0.4982, 0.8329, 0.0551], ["Ga", 0.5002, 0.334, 0.0536], ["Ga", 0.6665, 0.6631, 0.0545], ["Ga", 0.8361, 0.0025, 0.054], ["Ga", 0.6672, 0.1684, 0.0538], ["Ga", 0.8312, 0.5006, 0.054], ["Ga", 0.0008, 0.8338, 0.0525], ["Ga", 0.0017, 0.3331, 0.0544], ["N", 0.0, 0.5, 0.0673], ["N", 0.1667, 0.8333, 0.0673], ["N", 0.0, 0.0, 0.0673], ["N", 0.1667, 0.3333, 0.0673], ["N", 0.3333, 0.6667, 0.0673], ["N", 0.3333, 0.1667, 0.0673], ["N", 0.5, 0.5, 0.0673], ["N", 0.6667, 0.8333, 0.0673], ["N", 0.5, 0.0, 0.0673], ["N", 0.6667, 0.3333, 0.0673], ["N", 0.8333, 0.6667, 0.0673], ["N", 0.8333, 0.1667, 0.0673], ["Ga", 0.0, 0.5, 0.108], ["Ga", 0.1667, 0.8333, 0.108], ["Ga", 0.0, 0.0, 0.108], ["Ga", 0.1667, 0.3333, 0.108], ["Ga", 0.3333, 0.6667, 0.108], ["Ga", 0.3333, 0.1667, 0.108], ["Ga", 0.5, 0.5, 0.108], ["Ga", 0.6667, 0.8333, 0.108], ["Ga", 0.5, 0.0, 0.108], ["Ga", 0.6667, 0.3333, 0.108], ["Ga", 0.8333, 0.6667, 0.108], ["Ga", 0.8333, 0.1667, 0.108], ["N", 0.1667, 0.6667, 0.1214], ["N", 0.3333, 1.0, 0.1214], ["N", 0.1667, 0.1667, 0.1214], ["N", 0.3333, 0.5, 0.1214], ["N", 0.5, 0.8333, 0.1214], ["N", 0.5, 0.3333, 0.1214], ["N", 0.6667, 0.6667, 0.1214], ["N", 0.8333, 1.0, 0.1214], ["N", 0.6667, 0.1667, 0.1214], ["N", 0.8333, 0.5, 0.1214], ["N", 0.0, 0.8333, 0.1214], ["N", 1.0, 0.3333, 0.1214], ["Ga", 0.1667, 0.6667, 0.1621], ["Ga", 0.3333, 1.0, 0.1621], ["Ga", 0.1667, 0.1667, 0.1621], ["Ga", 0.3333, 0.5, 0.1621], ["Ga", 0.5, 0.8333, 0.1621], ["Ga", 0.5, 0.3333, 0.1621], ["Ga", 0.6667, 0.6667, 0.1621], ["Ga", 0.8333, 1.0, 0.1621], ["Ga", 0.6667, 0.1667, 0.1621], ["Ga", 0.8333, 0.5, 0.1621], ["Ga", 0.0, 0.8333, 0.1621], ["Ga", 1.0, 0.3333, 0.1621], ["N", 0.0, 0.5, 0.1754], ["N", 0.1667, 0.8333, 0.1754], ["N", 0.0, 0.0, 0.1754], ["N", 0.1667, 0.3333, 0.1754], ["N", 0.3333, 0.6667, 0.1754], ["N", 0.3333, 0.1667, 0.1754], ["N", 0.5, 0.5, 0.1754], ["N", 0.6667, 0.8333, 0.1754], ["N", 0.5, 0.0, 0.1754], ["N", 0.6667, 0.3333, 0.1754], ["N", 0.8333, 0.6667, 0.1754], ["N", 0.8333, 0.1667, 0.1754], ["Ga", 0.0, 0.5, 0.2161], ["Ga", 0.1667, 0.8333, 0.2161], ["Ga", 0.0, 0.0, 0.2161], ["Ga", 0.1667, 0.3333, 0.2161], ["Ga", 0.3333, 0.6667, 0.2161], ["Ga", 0.3333, 0.1667, 0.2161], ["Ga", 0.5, 0.5, 0.2161], ["Ga", 0.6667, 0.8333, 0.2161], ["Ga", 0.5, 0.0, 0.2161], ["Ga", 0.6667, 0.3333, 0.2161], ["Ga", 0.8333, 0.6667, 0.2161], ["Ga", 0.8333, 0.1667, 0.2161], ["N", 0.1667, 0.6667, 0.2294], ["N", 0.3333, 1.0, 0.2294], ["N", 0.1667, 0.1667, 0.2294], ["N", 0.3333, 0.5, 0.2294], ["N", 0.5, 0.8333, 0.2294], ["N", 0.5, 0.3333, 0.2294], ["N", 0.6667, 0.6667, 0.2294], ["N", 0.8333, 1.0, 0.2294], ["N", 0.6667, 0.1667, 0.2294], ["N", 0.8333, 0.5, 0.2294], ["N", 0.0, 0.8333, 0.2294], ["N", 1.0, 0.3333, 0.2294], ["H", 0.3333, 1.0, 0.2506], ["H", 0.1667, 0.1667, 0.2506], ["H", 0.3333, 0.5, 0.2506], ["H", 0.5, 0.8333, 0.2506], ["H", 0.6667, 0.6667, 0.2506], ["H", 0.6667, 0.1667, 0.2506], ["H", 0.8333, 0.5, 0.2506], ["H", 0.0, 0.8333, 0.2506], ["H", 1.0, 0.3333, 0.2506], ["La", 0.2542, 0.6535, 0.8714], ["O", 0.508, 0.5268, 0.6197], ["O", 0.851, 0.1993, 0.9622], ["O", 0.4944, 0.4703, 0.8305], ["O", 0.6576, 0.1061, 0.822], ["La", 0.031, 0.063, 0.7087], ["La", 0.3626, 0.3724, 0.8726], ["N", 0.8234, 0.6802, 0.9585], ["O", 0.8767, 0.0918, 0.7377], ["O", 0.0146, 0.6141, 0.7359], ["O", 0.8256, 0.1234, 0.907], ["O", 0.7111, 0.9168, 0.7923], ["Sc", 0.1918, 0.1856, 0.9449], ["O", 0.1975, 0.839, 0.9598], ["O", 0.2867, 0.7417, 0.7245], ["Sc", 0.8329, 0.0825, 0.8169], ["Sc", 0.6263, 0.6614, 0.702], ["O", 0.4361, 0.5945, 0.7202], ["O", 0.0574, 0.8774, 0.8814], ["O", 0.475, 0.52, 0.6708], ["O", 0.3661, 0.0359, 0.7938], ["O", 0.5067, 0.0026, 0.6827], ["Sc", 0.365, 0.838, 0.9373], ["Sc", 0.2948, 0.474, 0.6901], ["O", 0.0634, 0.4208, 0.6881], ["La", 0.5885, 0.0775, 0.6404], ["O", 0.0032, 0.2321, 0.7989], ["Sc", 0.4506, 0.8126, 0.6984], ["O", 0.9018, 0.2103, 0.8527], ["O", 0.7927, 0.3177, 0.7378], ["O", 0.9692, 0.9595, 0.623], ["La", 0.7654, 0.9748, 0.9426], ["Sc", 0.0246, 0.3801, 0.8299], ["La", 0.3535, 0.3036, 0.746], ["O", 0.249, 0.4516, 0.7633], ["La", 0.7654, 0.4842, 0.8726], ["O", 0.2326, 0.7801, 0.906], ["Sc", 0.6289, 0.7303, 0.8941], ["O", 0.1785, 0.3536, 0.9591], ["O", 0.9184, 0.8789, 0.6747], ["La", 0.977, 0.0333, 0.8771], ["O", 0.6882, 0.5193, 0.6972], ["La", 0.1342, 0.0539, 0.8046], ["O", 0.7984, 0.5833, 0.8268], ["O", 0.2254, 0.2765, 0.7037], ["La", 0.6871, 0.7172, 0.8198], ["O", 0.2308, 0.4576, 0.8387], ["O", 0.4815, 0.6585, 0.7904], ["La", 0.999, 0.3552, 0.7592], ["La", 0.7175, 0.1374, 0.7104], ["La", 0.2914, 0.0049, 0.8777], ["N", 0.5127, 0.2196, 0.6156], ["La", 0.5211, 0.2671, 0.8102], ["O", 0.3153, 0.2762, 0.7925], ["Sc", 0.51, 0.1544, 0.9461], ["O", 0.9577, 0.456, 0.7967], ["N", 0.313, 0.6568, 0.6708], ["O", 0.521, 0.9959, 0.964], ["O", 0.8243, 0.6416, 0.6249], ["La", 0.0072, 0.7528, 0.9249], ["O", 0.7504, 0.7453, 0.7363], ["La", 0.6269, 0.4465, 0.6513], ["Sc", 0.9848, 0.6301, 0.8143], ["Sc", 0.3692, 0.6566, 0.7561], ["O", 0.0087, 0.0308, 0.9596], ["Sc", 0.9897, 0.7984, 0.6456], ["O", 0.7382, 0.2832, 0.6635], ["Sc", 0.9276, 0.313, 0.6553], ["O", 0.3424, 0.1579, 0.9624], ["O", 0.6249, 0.8098, 0.6757], ["O", 0.829, 0.1627, 0.6225], ["Sc", 0.1134, 0.6161, 0.701], ["O", 0.2767, 0.732, 0.7819], ["N", 0.5957, 0.5296, 0.8978], ["O", 0.3933, 0.8887, 0.8534], ["O", 0.2048, 0.1733, 0.9051], ["N", 0.9056, 0.5054, 0.9121], ["Sc", 0.6618, 0.5124, 0.9402], ["O", 0.6563, 0.3377, 0.9608], ["Sc", 0.8175, 0.9514, 0.6507], ["O", 0.062, 0.6965, 0.6696], ["Sc", 0.7325, 0.9006, 0.7525], ["O", 0.1702, 0.0595, 0.7458], ["La", 0.6455, 0.0872, 0.8709], ["O", 0.4739, 0.0508, 0.9119], ["O", 0.2515, 0.1491, 0.8471], ["Sc", 0.3727, 0.5539, 0.9381], ["O", 0.1614, 0.8256, 0.6215], ["O", 0.2557, 0.4817, 0.902], ["O", 0.9187, 0.9679, 0.8308], ["O", 0.0403, 0.5602, 0.8485], ["O", 0.8738, 0.1208, 0.6751], ["La", 0.4681, 0.8966, 0.8076], ["La", 0.7774, 0.5236, 0.7417], ["O", 0.8165, 0.8616, 0.9084], ["Sc", 0.3442, 0.4635, 0.8051], ["O", 0.5059, 0.7675, 0.9205], ["La", 0.9789, 0.3563, 0.9242], ["O", 0.5717, 0.8962, 0.7348], ["O", 0.0318, 0.4764, 0.6238], ["O", 0.3185, 0.6666, 0.9625], ["O", 0.6507, 0.8569, 0.6218], ["N", 0.4926, 0.5005, 0.9595], ["O", 0.5866, 0.2588, 0.8623], ["La", 0.1934, 0.8482, 0.7566], ["O", 0.6279, 0.8102, 0.8569], ["Sc", 0.4853, 0.6749, 0.6437], ["Sc", 0.1851, 0.6659, 0.6406], ["O", 0.5732, 0.3772, 0.766], ["O", 0.042, 0.8067, 0.793], ["O", 0.3541, 0.7033, 0.6172]]}, "definitions": "The barrier for holes is the channel's valence edge less the insulator's, and that for electrons is the insulator's conduction edge less the channel's. By our own rule, the glass's valence edge passes over one filled level for every 20 anions, which in oxides usually puts it 0.2 to 0.7 eV under the highest, and with nitrogen can put it further. Its conduction edge passes over up to as many empty levels that are spread over fewer than ten atoms.", "run_times": ["r²SCAN and HSE06 on the channel's crystal (4 atoms): 11 s on 16 vCPUs (Intel Xeon).", "melt, quench and vibrations of the glass with PET-MAD, 6 runs (97 atoms): 1,010 to 1,946 s each on 4 vCPUs (AMD EPYC, Intel Xeon).", "r²SCAN relaxation of the glass in the DFT code, 6 runs (97 atoms): 165 to 887 s each on 16 vCPUs (Intel Xeon).", "levels of the glass in the DFT code, once with HSE06 and twice with dielectric-dependent PBE0, 6 runs (97 atoms): 393 to 632 s each on 16 vCPUs (Intel Xeon).", "melt and quench of the insulator on the channel with PET-MAD, 10 runs (279 atoms): 744 to 1,573 s each on 16 vCPUs (AMD EPYC, Intel Xeon).", "r²SCAN relaxation of the stack in the DFT code, 10 runs (369 atoms): 526 to 1,465 s each on 16 vCPUs (AMD EPYC, Intel Xeon)."]}